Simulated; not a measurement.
{"formula": "MnAu3Al2", "space_group": "Cmmm", "property": "altermagnetism and spin splitting", "method": {"name": "r²SCAN", "program": "dft", "known_error": "Its classing of a given order agreed with a second analysis for all 137 antiferromagnets in our tests, so it is as sure as the calculated order and structure."}, "notes": ["The values leave out spin–orbit coupling.", "The remaining notes are on the crystal's structure and ground state.", "r²SCAN can give a metal moments that are too large, or that the real one lacks, and can choose the wrong order."], "values": {"is_altermagnet": false, "largest_spin_moment_within_a_sphere_μB": 4.11}, "structure": {"cell": {"a": 4.345, "b": 13.069, "c": 6.821}, "sites": [["Mn", "4i", 0, 0.172, 0], ["Au", "4k", 0, 0, 0.2381], ["Au", "8n", 0, 0.3341, 0.2673], ["Al", "2b", 0.5, 0, 0], ["Al", "2c", 0.5, 0, 0.5], ["Al", "4j", 0, 0.161, 0.5]], "relaxed_in": "r²SCAN", "starting_structure": "a calculated one from the Alexandria database"}, "ground_state": {"method": "r²SCAN", "program": "dft", "energy_above_hull_meV_per_atom": 68, "magnetic_order": "antiferromagnetic"}, "notes_on_the_results": {"notes": ["In the calculated order, spins are parallel out to 4.34 Å, and opposed in all of the Mn–Mn pairs at 4.50 Å and in all at 6.25 Å. The real crystal's pattern can be another.", "It isn't an altermagnet, since a translation takes one spin's atoms to the other's, which makes the two spins' bands the same at every k-point. None of the orders that were searched is one."]}}